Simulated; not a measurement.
{"formula": "K2CeScTe4", "space_group": "P2/m", "property": "Bader charges", "method": {"name": "r²SCAN+rVV10, with Bader's analysis of the density", "program": "our DFT code", "known_error": "In our tests on over 100 crystals, our DFT code's and VASP's mean charges of an element differed by 0.01 e in the median, and by about 0.3 e at most, in perchlorates, where our DFT code's match a calculation with all the electrons."}, "notes": ["A Bader charge is not an oxidation state: in a salt it's usually smaller, and in an alloy it also counts how the atoms share the space.", "Our own script averages the atoms' charges, and gives any maximum of the density on a bond between two like atoms of a non-metal or metalloid to those atoms.", "The values leave out spin–orbit coupling.", "The remaining notes are on the crystal's structure and ground state.", "r²SCAN leaves the 4f electron of trivalent Ce at the Fermi level, which can make an insulator a metal. A partly filled 4f shell has several states in r²SCAN, and a calculation can end in one that is up to 0.1 eV per atom above the lowest.", "Beside the open 4f shell of trivalent Ce, Eu or Yb, the gap in r²SCAN+rVV10 usually opens at the 4f levels, and was 4 to 8 times too narrow in our tests on five oxides.", "r²SCAN+rVV10 can choose the wrong magnetic order, or give one to a crystal that really has none."], "caution": "The crystal's structure or ground state is in some doubt; see the notes after the results.", "values": {"mean_charges_e": {"K": 0.79, "Ce": 1.7, "Sc": 1.74, "Te": -1.25}, "mean_basin_volumes_Å3": {"K": 22.4, "Ce": 22.5, "Sc": 12.5, "Te": 49.9}}, "structure": {"cell": {"a": 7.753, "b": 4.459, "c": 8.483, "beta": 107.6}, "sites": [["K", "1a", 0, 0, 0], ["K", "1e", 0.5, 0.5, 0], ["Ce", "1f", 0, 0.5, 0.5], ["Sc", "1g", 0.5, 0, 0.5], ["Te", "2m", 0.2569, 0, 0.7135], ["Te", "2n", 0.2823, 0.5, 0.2958]], "relaxed_in": "r²SCAN+rVV10", "starting_structure": "a calculated one from the Alexandria database"}, "ground_state": {"method": "r²SCAN+rVV10", "program": "our DFT code", "energy_above_hull_meV_per_atom": 23, "magnetic_order": "antiferromagnetic", "kind_of_order_is_decided_in_this_method": false}, "notes_on_the_results": {"notes": ["The remaining notes are on the crystal's structure and ground state.", "The magnetic order is undecided, since the lowest states are too close to rank with confidence."]}, "run_times": {"this_property": ["Our DFT code, r²SCAN+rVV10 single point with Bader charges (16 atoms, 72 k-points, spin-polarised): 98 s on 16 vCPUs (Intel Xeon)."]}}